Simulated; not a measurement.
{"formula": "TlNpH2F8", "space_group": "P-1", "property": "magnetic ground state among collinear orders", "method": {"name": "r²SCAN+rVV10", "program": "dft", "known_error": "On compounds of Ce, Yb and the actinides in our tests, it told rightly whether a magnet has a net moment or is an antiferromagnet in 29 of 41, and gave moments to 30 of 43 that have no magnetic order."}, "notes": ["The moments are spins alone, and a site's is that within a sphere whose radius is about 0.4 of its atom's shortest bond.", "A label such as F1 counts that element's sites, in the structure's order.", "The values with spin–orbit coupling rest on a further run, with no atom moved and the spins started along c. All the others leave it out. A small change in an actinide's spin doesn't show that the coupling matters little.", "A partly filled 5f shell has several states in r²SCAN, and a calculation can end in one that is up to 0.1 eV per atom above the lowest, with another gap and another ranking of the magnetic orders.", "The moments on neptunium are the spins alone, without the orbital moment, which opposes the spin and is usually as large or larger. The real moments on neptunium, and their order, may be quite different, or they may vanish.", "r²SCAN puts the filled 5f levels of neptunium too high and the empty ones too low, so the real gap may be much wider than r²SCAN's, as it was by 1.5 to 2 eV in our tests of three dioxides.", "With spin–orbit coupling a gap in r²SCAN+rVV10 is usually too narrow, so it needn't be nearer the real one than the gap without."], "caution": "Some of these results are doubtful; see the notes after them.", "values": {"magnetic_order": "ferromagnetic", "kind_of_order_is_decided_in_this_method": false, "net_moment_μB_per_formula_unit": 2.0, "magnetisation_T": 0.13, "site_moments_μB": {"Np": 1.75, "F1": -0.04, "F2": -0.04}, "with_spin_orbit": {"sizes_of_spin_moments_μB": {"Np": 1.64}, "net_spin_moment_μB_per_formula_unit": 1.9}, "without_it_on_the_same_k_points": {"sizes_of_spin_moments_μB": {"Np": 1.75}, "net_spin_moment_μB_per_formula_unit": 2.0}, "list_of_orders": [{"order": "parallel spins", "energy_meV_per_magnetic_atom": 0}, {"order": "spins opposed in none of the Np–Np pairs at 4.75 Å, all at 4.79 Å and all at 8.26 Å", "energy_meV_per_magnetic_atom": 0.0}, {"order": "spins opposed in none of the Np–Np pairs at 4.75 Å, all at 4.79 Å and none at 8.26 Å", "energy_meV_per_magnetic_atom": 0.1}, {"order": "spins opposed in none of the Np–Np pairs at 4.75 Å, none at 4.79 Å and all at 8.26 Å", "energy_meV_per_magnetic_atom": 0.1}, {"order": "spins opposed in all of the Np–Np pairs at 4.75 Å, none at 4.79 Å and all at 8.26 Å", "energy_meV_per_magnetic_atom": 0.1}]}, "structure": {"cell": {"a": 4.786, "b": 4.749, "c": 8.264, "alpha": 99.02, "beta": 88.83, "gamma": 108.67}, "sites": [["Tl", "1a", 0, 0, 0], ["Np", "1b", 0, 0, 0.5], ["H", "2i", 0.4616, 0.658, 0.1888], ["F", "2i", 0.2413, 0.1972, 0.3172], ["F", "2i", 0.256, 0.7328, 0.5033], ["F", "2i", 0.2626, 0.2749, 0.7114], ["F", "2i", 0.3111, 0.6381, 0.1074]], "relaxed_in": "r²SCAN+rVV10", "starting_structure": "a calculated one from the Alexandria database"}, "ground_state": {"method": "r²SCAN+rVV10", "program": "dft", "energy_above_hull_meV_per_atom": 68}, "notes_on_the_results": {"notes": ["By their coarse meshes of k-points, the list's energies can be several meV off.", "The lowest orders that were compared lie within 1 meV per magnetic atom of each other, so in this method the crystal would order only below about 10 K, if at all, unless other pairs of spins couple more strongly.", "The magnetic order is undecided, since the lowest states are too close to rank with confidence. One of them has opposed spins and no net moment, and the values are for another.", "This is the lowest state found from 13 collinear starts. The list's distances and energies, per Np, are from rougher runs with fewer k-points, on the structure relaxed from parallel spins. With the full k-points, and relaxed only where that promised a gain, the best other state lies 0.1 meV per Np higher. The list leaves out further states, from +0.1 up."]}}